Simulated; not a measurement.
{"property": "binding of a point defect to a dislocation", "host": "AlSb", "host_structure": "zinc-blende", "dislocation": "90° Shockley partial", "burgers_vector": "1/6⟨112⟩, 2.52 Å long", "line": "⟨110⟩", "glide_plane": "{111}", "core": "Al core", "form": "glide set, with the double-period reconstruction", "defect": "S in place of Sb", "series": ["Substitutes for Sb, and its vacancy, at the 90° Shockley partial (Al core; double period) in AlSb, by defect", "S in place of Sb at the dislocations of AlSb, by dislocation"], "definition": "The defect's energy in the perfect crystal less that at its best place found at the core, each over the same cell without it, so that a positive value means attraction. The defect is defined by the atoms added and removed, and may take any shape. The main value has the Fermi level at the middle of each method's own gap, and on each side the charge that HSE06 makes stable there, among those found. The cores' own bands keep their filling.", "cell": "A periodic cell of 576 atoms, 17.5 Å long along the line, has two straight dislocations of opposite sign, joined by a ribbon of intrinsic stacking fault. Each lies 21 Å from the nearest other, and the cell was strained to cancel its mean stress, except along the line. The two cores are chemically unlike, and can carry opposite charges, which shifts each one's electrostatic potential. One dislocation takes the defect.", "method": "Plane-wave PAW DFT in our DFT code, at 0 K, with no vibrations or spin–orbit coupling. Every run has a cutoff of 330 eV (the middle of its fade, and below the program's default for many elements), with our DFT code's larger frozen core for Sb, and Gaussian smearing of 0.01 eV. r²SCAN relaxed the structures, at its own lattice. The values in HSE06 and a dielectric-dependent r²SCAN hybrid (9.7% exact exchange, which is 1/ε∞ in r²SCAN) are single points on those. Each supercell's energy follows our DFT code's search for lower electronic states, magnetic ones included. The reference is a perfect supercell of 576 atoms with the same length along the line. Forces are under 0.02 eV/Å, at the k-point (¼, ¼, ¼). Charged cells have Kumagai and Oba's correction, with r²SCAN's static permittivity (a mean of 11.6), and the two cells are aligned by the potential at the atoms farthest from the cores. A charge counts only where our own test finds its carriers bound to the defect, and not spread through the cell or along a core. A carrier that only a hybrid's own relaxation would trap is missed.", "search": "At the core the learned potential PET-MAD made 64 relaxations, from unlike sites and from random leaps. At each charge of the main search another learned potential relaxed 44 starts. DFT relaxed 14 structures: the lowest of those and some sites picked for their strain or bonding, and at other charges its own lowest and some with a bond opened. The perfect crystal was searched likewise, with 9 in DFT.", "known_errors": "This kind of calculation missed its small check against measurements. In Si, r²SCAN binds neutral O 44% and neutral B 90% more strongly than measured, and neutral Au 53% more weakly, though measurements average over sites. A weaker check of sites, mostly against images of nitride alloys, passed with 9 of 10: in eight cases in GaN, AlN and diamond (four from one experiment) r²SCAN puts the solute on the observed side of the core, as its size alone would, and in GaN it picks the dislocation that gathers more Al, but not the one that gathers more Mg. Binding energies in other hosts, and the charge levels, are unchecked. In 15 repeats, a cell with 1.8 times the atoms changed r²SCAN's binding by 0.025 eV (3%) on average, and by up to 0.08 eV (20%) for a charged dopant in GaAs. In 5, a longer line changed it by 0.016 eV (1%) on average. In 29 random cases, two searches from different seeds, one twice as wide and neither with exchanges of atoms, gave main values within 0.05 eV in 25. For a vacancy and an interstitial in SiC they differed by 0.6 and 0.7 eV (19 and 66%). In 6 cases the energy at some charge differed by over 0.1 eV, so the other charges and the levels are less sure. On 67 bindings in 14 semiconductors, r²SCAN in VASP differed by 0.024 eV (2%) on average, and at most by 0.18 eV (43%), for Cu in InP. That leaves out five in which VASP ended in another spin state, and those in which it gave no value. In 58 tests of r²SCAN, PBEsol and RPBE on small cells, these settings gave forces within 0.5% of those at 600 eV with the default cores.", "doubts": ["A charged defect's binding here includes the electrostatic potential of a charged line, which depends on the distance to the other core, and in a real crystal on its screening."], "charge": {"at_the_core": 1, "in_the_perfect_crystal": 1}, "binding_energy_eV": {"r²SCAN": 0.78, "HSE06": 0.79, "dielectric-dependent r²SCAN hybrid": 0.8}, "agreement": "All find attraction. They span 0.02 eV, or 3% of their mean size.", "by_charge": {"+2": {"r²SCAN at the core": "4 Al at 2.44–2.53 Å, 1.0 μB, but not stable while the clean core is neutral, so the core itself may hold these carriers", "r²SCAN in the perfect crystal": "not calculated"}, "+1": {"r²SCAN at the core": "4 Al at 2.43–2.53 Å, 0.0 μB", "r²SCAN in the perfect crystal": "4 Al at 2.53–2.54 Å, 0.0 μB", "binding_eV": {"r²SCAN": 0.78, "HSE06": 0.79}}, "0": {"r²SCAN at the core": "changes the other dislocation's bonds, probably by passing carriers to it", "r²SCAN in the perfect crystal": "4 Al at 2.52–2.54 Å, 1.0 μB"}, "−1": {"r²SCAN at the core": "changes the other dislocation's bonds, probably by passing carriers to it", "r²SCAN in the perfect crystal": "3 Al at 2.32–2.36 Å, 0.0 μB"}, "−3": {"r²SCAN at the core": "not calculated", "r²SCAN in the perfect crystal": "leaves electrons in a band"}}, "charge_levels": {"about": "Transitions between the charges that count, in eV above the perfect crystal's valence edge, so with no shallow, hydrogen-like ones. HSE06 has only the charges that r²SCAN makes stable, or nearly so, in or near its gap, at the core or in the crystal. The core's are given only within the window in which the clean core stays neutral, as judged by the clean array's bands and by opening a bond to trap two carriers.", "r²SCAN": {"crystal's_gap": 1.52, "in_the_perfect_crystal": {"+1/−1": 1.23}, "window": [0.31, 0.85], "at_the_core": "none found", "binding_eV_with_the_Fermi_level_at_the_window's_ends": [0.78, 0.78]}, "HSE06": {"crystal's_gap": 1.79, "in_the_perfect_crystal": {"+1/−1": 1.42}, "window": [0.37, 1.15], "at_the_core": "none found", "binding_eV_with_the_Fermi_level_at_the_window's_ends": [0.79, 0.79]}}, "by_place": {"about": "r²SCAN's binding at each unlike place that it relaxed, with the charge +1 there and in the perfect crystal.", "columns": ["x from the core's middle (Å)", "y", "the clean site's volume (% over the crystal's)", "nearest atoms", "binding (eV)"], "rows": [[3.6, 3.0, -3.3, "4 Al at 2.43–2.53 Å", 0.78], [-3.7, 3.0, -2.5, "4 Al at 2.45–2.56 Å", 0.78], [-4.6, -0.8, -2.9, "4 Al at 2.46–2.58 Å", 0.69], [0.9, -0.8, 2.0, "3 Al at 2.35–2.41 Å", 0.62], [12.5, 10.0, 0.1, "4 Al at 2.53–2.54 Å", -0.02, "between the dislocations"], [-3.0, -4.4, 7.0, "3 Al at 2.41–2.43 Å", -0.04]]}, "structures_in_r²SCAN": {"about": "Of the main states. Atoms are given in Å from the guest, with z along the line, and at the core y normal to {111}. The crystal's nearest neighbours are 2.68 Å apart. A Löwdin charge depends on its basis, and suits only a comparison of the two places.", "clean_core": {"period_ang": 8.74, "in_8.74_ang_of_line": {"rings_of_3_4_5_or_7_atoms": {"5": 4, "7": 8}, "atoms_without_their_four_usual_neighbours": {"Al bonded to 1 Al and 3 Sb": 4}}, "shortest_and_longest_bonds_ang": {"Al–Sb": [2.62, 2.8], "Al–Al": [2.6, 2.6]}, "least_and_greatest_bond_angle_deg": [91, 136]}, "at_the_core": {"ang_from_the_core's_middle": 4.7, "side": "the extra half-plane's (compressed)", "clean_site's_Voronoi_volume_percent_over_the_crystal's": -3.3, "clean_site's_neighbours": {"Al": 4}, "electron's_potential_energy_at_the_clean_site_over_the_far_atoms'_eV": 0.45, "nearest_atoms": "4 Al at 2.43–2.53 Å", "ang_off_its_site": 0.06, "host_atoms_that_moved_over_0.3_bonds": 0, "Lowdin_charge_e": -0.23, "moment_added_to_the_cell_muB": 0.0, "charge_correction_eV": 0.06, "atoms": ["S 0.00 0.00 0.00", "Al 2.32 0.73 0.00", "Al -1.16 0.80 2.03", "Al -1.15 0.69 -2.12", "Al -0.52 -2.47 0.28", "Al -2.88 -2.58 1.38", "Sb 0.60 -3.60 -1.96", "Sb -3.64 -0.08 2.01", "Sb -1.15 3.36 -2.17", "Sb 3.57 -0.20 -2.16", "Sb 3.60 -0.20 2.15", "Sb -1.13 3.44 2.14", "Sb 2.54 3.38 0.00", "Sb -0.05 -0.20 4.25", "Sb -3.64 -0.18 -2.26", "Sb -0.05 -0.20 -4.38", "Sb 0.92 -3.70 2.19", "Al 3.23 -2.86 -2.13"]}, "in_the_perfect_crystal": {"nearest_atoms": "4 Al at 2.53–2.54 Å", "ang_off_its_site": 0.0, "host_atoms_that_moved_over_0.3_bonds": 0, "Lowdin_charge_e": -0.25, "moment_added_to_the_cell_muB": 0.0, "charge_correction_eV": 0.07, "atoms": ["S 0.00 0.00 0.00", "Al 0.00 -2.53 0.00", "Al 2.39 0.84 0.00", "Al -1.20 0.84 2.08", "Al -1.20 0.84 -2.08", "Sb 1.25 -3.50 2.16", "Sb -1.23 3.52 2.14", "Sb 3.72 -0.01 2.16", "Sb -3.73 -0.01 2.14", "Sb 1.25 -3.50 -2.16", "Sb 3.72 -0.01 -2.16", "Sb -1.23 3.52 -2.14", "Sb 2.47 3.52 0.00", "Sb -3.73 -0.01 -2.14", "Sb -2.50 -3.51 0.00", "Sb 0.01 -0.01 4.32", "Sb 0.01 -0.01 -4.32"]}}, "run_times": ["r²SCAN relaxation of the host alone in the dipole's cell, with a search for lower electronic states, in our DFT code (576 atoms): 659 s on 32 vCPUs (AMD EPYC).", "a search of a defect's sites and shapes, with the learned potential PET-MAD, 2 runs (576 atoms): 128 to 149 s each on 16 vCPUs (AMD EPYC, Intel Xeon).", "r²SCAN relaxation of the defect in the dipole's cell, with a search for lower electronic states, in our DFT code, 14 runs (576 atoms): 35 to 120 s each on one H100.", "relaxations with a learned potential, and not DFT, 8 runs (576 atoms): 3 to 8 s each on one shared H100.", "HSE06 single point of the defect in the dipole's cell, with a search for lower electronic states, in our DFT code, 2 runs (576 atoms): 64 to 68 s each on one H100.", "HSE06 single point of the host alone in the dipole's cell, with a search for lower electronic states, in our DFT code (576 atoms): 63 s on one H100.", "r²SCAN relaxation of carriers that the clean core traps, in the dipole's cell, with a search for lower electronic states, in our DFT code, 2 runs (576 atoms): 35 to 84 s each on one H100.", "HSE06 single point of carriers that the clean core traps, in the dipole's cell, with a search for lower electronic states, in our DFT code (576 atoms): 69 s on one H100.", "dielectric-dependent r²SCAN hybrid single point of the defect in the dipole's cell, with a search for lower electronic states, in our DFT code (576 atoms): 91 s on one H100.", "dielectric-dependent r²SCAN hybrid single point of the host alone in the dipole's cell, with a search for lower electronic states, in our DFT code (576 atoms): 90 s on one H100.", "r²SCAN relaxation of the host alone in the perfect supercell, with a search for lower electronic states, in our DFT code (576 atoms): 31 s on one H100.", "r²SCAN relaxation of the defect in the perfect supercell, with a search for lower electronic states, in our DFT code, 9 runs (576 atoms): 35 to 130 s each on one H100.", "HSE06 single point of the defect in the perfect supercell, with a search for lower electronic states, in our DFT code, 2 runs (576 atoms): 63 to 67 s each on one H100.", "HSE06 single point of the host alone in the perfect supercell, with a search for lower electronic states, in our DFT code (576 atoms): 67 s on one H100.", "dielectric-dependent r²SCAN hybrid single point of the defect in the perfect supercell, with a search for lower electronic states, in our DFT code (576 atoms): 93 s on one H100.", "dielectric-dependent r²SCAN hybrid single point of the host alone in the perfect supercell, with a search for lower electronic states, in our DFT code (576 atoms): 93 s on one H100."]}